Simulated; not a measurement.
{"material": "amorphous SiO₂/largely crystalline HfO₂ with an oxide layer of 50% Ge and 50% Sr", "family": "dipole layers between amorphous silica and largely crystalline hafnia", "design": {"dopant": "Ge", "codopant": "Sr", "share": 50}, "added_cations_1e14_per_cm2": {"Ge": 3.63, "Sr": 3.63}, "method": "Learned potentials made this structure. NEP89 quenched the two films, and PET-MAD relaxed them, and then, with every mass set to 25 u, melted the middle of the stack at 5000 K, held it at 3200 K for 4.5 ps, cooled it to 1400 K in 9 ps and then to 100 K, and relaxed it. r²SCAN at 500 eV (PAW, Γ point, dipole correction) then relaxed it for up to 12 steps, towards 0.12 eV/Å. Atoms tagged 0 stayed where the potentials put them, and those tagged 2 moved as one body. The undoped stacks' and crystalline oxides' values were calculated beforehand in the DFT code, with the same PAW files. A threshold shift is the vacuum step of a blank, which is the same stack with a layer of HfO₂, less this stack's.", "check_against_measurements": "This method missed its check: for six elements, differences between mean shifts were 0.32 V off, where 0.25 was allowed and predicting no change gives 0.44. That supports a large change's direction, and not its size. The other quantities are unchecked. No measured shift was compared for Ge. Measured with Sr alone, in other stacks: the most negative of five caps of unknown dose (Kirsch et al., Applied Physics Letters, 2008), whose shifts were 0.25 to 0.6 V in size (Sivasubramani et al., VLSI Symposium 2007).", "limits": "There is no silicon channel, gate metal or fixed charge, and the layer was put at the interface by hand. The potentials have no explicit long-range electrostatics. PET-MAD's energies favour large dipoles more than r²SCAN's do, so it probably exaggerates differences between layers. The slab's free faces can set its gap. The melt's height is fixed by an assumed volume for each oxide, which the added thickness mostly repeats.", "note": "This is one small glass. Its step scatters from glass to glass by 0.6 to 1.2 V, depending on the layer, so only the mean of many is a prediction. A state's shares are as the DFT code divides it among the atoms, and another division would give other shares.", "zero_of_the_shifts": "The blank only adds HfO₂ to HfO₂, which should shift nothing, yet its vacuum step lies 0.26 ± 0.05 V from that of the stack with no layer, for an unknown cause. So the zero of these shifts is unsure by about that much, and those from the blank were mostly more negative than the measured ones.", "threshold_shift_of_all_cells_V": {"mean": -0.64, "standard_error": 0.074, "cells": 128, "mean_from_the_stack_with_no_layer": -0.375}, "r2SCAN": {"vacuum_step_hafnia_less_silica_eV": -1.371, "slab_gap_eV": 4.368, "highest_filled_state_shares": {"Si": 0.02, "O": 0.95, "Hf": 0.01, "Ge": 0.01, "Sr": 0.01}, "lowest_empty_state_shares": {"Si": 0.09, "O": 0.61, "Hf": 0.08, "Ge": 0.18, "Sr": 0.04}, "threshold_shift_V": -0.934, "largest_force_left_eV_per_angstrom": 0.079, "dopants": {"Ge": {"effective_coordination_number": 3.92, "oxygen_bond_angstrom": 1.754, "share_of_its_oxygens_on_Si": 0.6, "share_of_its_oxygens_on_Hf": 0.33}, "Sr": {"effective_coordination_number": 5.8, "oxygen_bond_angstrom": 2.553, "share_of_its_oxygens_on_Si": 0.5, "share_of_its_oxygens_on_Hf": 0.55}}, "Si_O_Si_bridges": 41, "oxygens_on_one_Si": 14, "O_O_bonds": 0}, "structure_from_the_learned_potentials": {"cell_angstrom": [10.5, 10.5, 29.0], "elements": "Si O Si Si Si O O Si O O Si O O O O O Si O Si O O O O Si O Si Si O O O O Si O O O Si Si Si O O O Si Si Si Si O Si O O O O O O Si O O Si O O O O O O O O O Si O O Si O O Hf Hf O O O O Hf O Hf O O O O O O O Hf O O O O Hf Hf O O O Hf Hf O O Hf Hf O O O Hf O O O O O O O Hf Hf O Hf O O O O O O O O Hf O Hf O Hf Hf O O Hf O Hf O Hf O Hf Hf O O O Ge O O Sr Ge O O Ge O Sr Ge O O O O Sr O Sr", "tags": "00010100000110000111010101100011010000111011011010101100001101001110101121222121112211121121222212212221221122112221221111221112121121122122111111111111111111111111", "positions_angstrom": [[4.517, 4.554, 6.135], [3.075, 4.313, 6.829], [4.161, 9.939, 6.153], [8.167, 3.882, 13.664], [8.043, 7.101, 6.218], [4.222, 0.677, 10.195], [4.951, 3.144, 5.479], [3.866, 0.668, 8.633], [1.1, 3.578, 8.496], [8.564, 9.489, 8.584], [5.426, 1.963, 6.496], [6.671, 8.845, 10.332], [2.252, 0.694, 11.944], [9.339, 2.092, 8.224], [1.422, 2.11, 6.388], [8.844, 5.83, 5.622], [1.598, 0.598, 6.969], [6.129, 7.094, 12.189], [3.687, 1.398, 11.564], [4.089, 7.841, 10.831], [9.036, 8.365, 6.28], [0.396, 10.054, 16.756], [6.899, 2.22, 7.062], [1.3, 7.151, 13.943], [2.257, 0.732, 8.447], [5.704, 7.567, 10.7], [8.186, 9.476, 10.153], [7.51, 6.721, 7.716], [4.508, 1.939, 7.85], [8.569, 0.456, 6.327], [1.4, 7.914, 10.769], [0.077, 8.255, 11.67], [5.689, 4.797, 7.242], [3.005, 9.679, 16.505], [2.621, 10.382, 5.933], [6.006, 6.187, 8.015], [9.541, 4.578, 6.337], [8.461, 1.982, 6.842], [2.627, 7.341, 13.033], [7.877, 2.874, 12.404], [9.204, 8.395, 10.855], [9.264, 9.726, 7.117], [6.873, 6.687, 13.534], [1.593, 9.749, 15.714], [1.624, 3.633, 6.943], [3.504, 6.715, 15.464], [1.01, 0.475, 12.9], [5.227, 0.574, 5.681], [5.839, 6.338, 9.626], [0.638, 4.596, 6.078], [3.265, 2.942, 11.124], [5.017, 7.252, 7.294], [0.301, 9.603, 12.499], [2.721, 7.177, 11.392], [9.304, 4.631, 7.971], [4.519, 5.859, 5.144], [5.155, 7.275, 5.667], [0.322, 10.137, 7.161], [9.772, 3.964, 13.859], [4.673, 1.366, 12.77], [6.736, 7.377, 5.283], [1.115, 8.326, 15.031], [4.384, 8.617, 5.246], [4.37, 9.854, 7.792], [0.04, 7.143, 12.872], [9.763, 3.205, 10.446], [0.691, 4.205, 14.579], [8.979, 3.137, 5.821], [1.414, 0.386, 14.504], [10.008, 3.449, 8.856], [7.77, 7.934, 14.128], [0.944, 5.816, 14.803], [3.689, 2.934, 22.335], [1.902, 6.453, 19.689], [8.932, 1.523, 21.85], [3.691, 1.561, 23.81], [1.942, 4.051, 22.033], [1.584, 10.302, 19.333], [0.19, 2.937, 22.331], [7.226, 2.733, 20.24], [5.487, 1.78, 19.652], [3.736, 5.451, 19.797], [5.437, 1.523, 21.849], [3.687, 6.821, 23.781], [1.875, 5.256, 17.973], [0.213, 7.835, 20.232], [6.826, 0.511, 18.844], [1.944, 9.308, 22.021], [5.443, 6.686, 19.619], [4.345, 4.726, 13.163], [7.189, 4.382, 23.854], [0.19, 5.235, 19.884], [3.686, 4.379, 23.856], [0.192, 8.191, 22.302], [5.437, 5.529, 23.419], [8.938, 4.048, 22.039], [9.129, 7.83, 18.244], [3.695, 9.617, 23.84], [8.942, 0.267, 23.427], [0.168, 9.116, 18.601], [5.437, 4.049, 22.043], [0.191, 4.382, 23.848], [7.192, 8.188, 22.306], [3.668, 4.24, 18.063], [0.188, 6.821, 23.773], [5.435, 6.776, 21.827], [3.714, 2.856, 20.247], [8.971, 6.351, 19.647], [5.446, 9.306, 22.024], [1.941, 6.781, 21.823], [2.112, 2.739, 18.107], [7.036, 7.401, 16.933], [7.186, 1.563, 23.811], [0.193, 9.619, 23.84], [0.191, 1.562, 23.801], [8.767, 1.604, 19.619], [3.693, 8.189, 22.303], [7.186, 6.822, 23.782], [5.15, 7.604, 16.366], [1.822, 7.893, 18.21], [7.589, 0.499, 14.181], [9.135, 2.528, 17.905], [8.933, 6.778, 21.824], [7.196, 9.618, 23.845], [7.116, 5.543, 19.571], [3.615, 7.996, 20.154], [8.198, 9.695, 16.431], [1.941, 5.529, 23.412], [5.577, 9.284, 15.297], [7.186, 2.935, 22.336], [0.189, 2.488, 20.032], [7.404, 9.093, 18.292], [8.939, 5.529, 23.414], [9.119, 10.2, 19.218], [7.132, 8.057, 20.08], [5.444, 0.267, 23.428], [1.945, 1.525, 21.848], [0.27, 3.93, 18.132], [8.942, 9.306, 22.022], [1.945, 0.267, 23.425], [4.157, 3.971, 15.928], [2.141, 1.658, 19.752], [3.308, 9.293, 18.575], [9.304, 5.293, 17.756], [5.879, 6.215, 14.774], [5.214, 8.582, 18.207], [9.064, 1.953, 11.514], [7.823, 5.428, 13.277], [7.452, 3.381, 15.009], [5.471, 1.739, 14.81], [7.273, 9.506, 14.928], [5.277, 2.955, 18.092], [2.553, 5.571, 11.16], [4.242, 5.29, 14.82], [3.941, 0.495, 19.349], [9.417, 1.427, 15.666], [2.949, 4.225, 12.211], [8.406, 0.484, 10.786], [4.976, 5.905, 17.707], [1.842, 3.739, 13.513], [0.543, 3.513, 16.016], [7.092, 4.384, 17.332], [10.316, 1.573, 12.716], [9.318, 7.046, 15.998]]}, "structure_after_r2SCAN": {"cell_angstrom": [10.5, 10.5, 29.0], "elements": "Si O Si Si Si O O Si O O Si O O O O O Si O Si O O O O Si O Si Si O O O O Si O O O Si Si Si O O O Si Si Si Si O Si O O O O O O Si O O Si O O O O O O O O O Si O O Si O O Hf Hf O O O O Hf O Hf O O O O O O O Hf O O O O Hf Hf O O O Hf Hf O O Hf Hf O O O Hf O O O O O O O Hf Hf O Hf O O O O O O O O Hf O Hf O Hf Hf O O Hf O Hf O Hf O Hf Hf O O O Ge O O Sr Ge O O Ge O Sr Ge O O O O Sr O Sr", "tags": "00010100000110000111010101100011010000111011011010101100001101001110101121222121112211121121222212212221221122112221221111221112121121122122111111111111111111111111", "positions_angstrom": [[4.517, 4.554, 6.135], [3.075, 4.313, 6.829], [4.161, 9.939, 6.153], [8.183, 4.111, 13.381], [8.043, 7.101, 6.218], [4.275, 0.679, 10.177], [4.951, 3.144, 5.479], [3.866, 0.668, 8.633], [1.1, 3.578, 8.496], [8.564, 9.489, 8.584], [5.426, 1.963, 6.496], [6.592, 8.934, 10.206], [2.128, 1.001, 11.615], [9.339, 2.092, 8.224], [1.422, 2.11, 6.388], [8.844, 5.83, 5.622], [1.598, 0.598, 6.969], [5.884, 7.309, 12.094], [3.676, 1.523, 11.443], [3.987, 7.97, 10.47], [9.036, 8.365, 6.28], [0.533, 10.264, 16.451], [6.899, 2.22, 7.062], [1.466, 7.278, 13.755], [2.257, 0.732, 8.447], [5.597, 7.682, 10.549], [8.123, 9.516, 10.125], [7.51, 6.721, 7.716], [4.508, 1.939, 7.85], [8.569, 0.456, 6.327], [1.27, 7.933, 10.538], [0.044, 8.332, 11.548], [5.689, 4.797, 7.242], [3.16, 9.862, 16.21], [2.621, 10.382, 5.933], [6.006, 6.187, 8.015], [9.541, 4.578, 6.337], [8.461, 1.982, 6.842], [2.68, 7.483, 12.713], [7.832, 3.018, 12.218], [9.09, 8.429, 10.878], [9.264, 9.726, 7.117], [6.843, 6.852, 13.278], [1.739, 9.916, 15.436], [1.624, 3.633, 6.943], [3.575, 6.949, 15.111], [1.021, 0.62, 12.675], [5.227, 0.574, 5.681], [5.835, 6.356, 9.617], [0.638, 4.596, 6.078], [3.486, 3.072, 10.893], [5.017, 7.252, 7.294], [0.362, 9.736, 12.238], [2.661, 7.268, 11.083], [9.304, 4.631, 7.971], [4.519, 5.859, 5.144], [5.155, 7.275, 5.667], [0.322, 10.137, 7.161], [9.788, 4.302, 13.529], [4.482, 1.44, 12.774], [6.736, 7.377, 5.283], [1.269, 8.468, 14.82], [4.384, 8.617, 5.246], [4.37, 9.854, 7.792], [0.096, 7.293, 12.807], [9.789, 3.208, 10.433], [0.738, 4.355, 14.244], [8.979, 3.137, 5.821], [1.572, 0.511, 14.213], [10.008, 3.449, 8.856], [7.786, 8.096, 13.794], [1.152, 5.911, 14.569], [3.803, 3.153, 21.976], [1.998, 6.651, 19.343], [9.046, 1.742, 21.49], [3.805, 1.781, 23.45], [2.056, 4.271, 21.674], [1.688, 10.496, 19.027], [0.304, 3.156, 21.971], [7.335, 2.942, 19.884], [5.612, 1.987, 19.281], [3.838, 5.674, 19.493], [5.552, 1.742, 21.49], [3.801, 7.04, 23.421], [1.99, 5.44, 17.651], [0.307, 8.032, 19.878], [6.926, 0.722, 18.455], [2.058, 9.528, 21.662], [5.545, 6.908, 19.281], [4.357, 4.895, 12.92], [7.304, 4.601, 23.494], [0.283, 5.438, 19.536], [3.8, 4.598, 23.496], [0.307, 8.411, 21.942], [5.552, 5.749, 23.06], [9.052, 4.268, 21.679], [9.242, 8.042, 17.871], [3.809, 9.837, 23.48], [9.056, 0.486, 23.068], [0.272, 9.318, 18.268], [5.551, 4.269, 21.684], [0.306, 4.601, 23.489], [7.306, 8.407, 21.946], [3.766, 4.409, 17.805], [0.303, 7.041, 23.414], [5.549, 6.996, 21.468], [3.824, 3.094, 19.852], [9.078, 6.573, 19.288], [5.561, 9.525, 21.665], [2.056, 7.0, 21.464], [2.199, 2.927, 17.752], [7.115, 7.601, 16.609], [7.301, 1.783, 23.451], [0.308, 9.838, 23.48], [0.305, 1.782, 23.441], [8.879, 1.816, 19.272], [3.808, 8.408, 21.944], [7.301, 7.041, 23.422], [5.212, 7.815, 16.064], [1.938, 8.098, 17.882], [7.628, 0.705, 13.836], [9.229, 2.743, 17.571], [9.048, 6.997, 21.465], [7.31, 9.838, 23.485], [7.218, 5.775, 19.228], [3.735, 8.212, 19.82], [8.301, 9.865, 16.047], [2.055, 5.749, 23.053], [5.658, 9.474, 14.988], [7.301, 3.155, 21.977], [0.294, 2.705, 19.682], [7.513, 9.296, 17.933], [9.053, 5.749, 23.055], [9.218, 10.417, 18.843], [7.262, 8.276, 19.726], [5.558, 0.487, 23.069], [2.059, 1.744, 21.488], [0.36, 4.124, 17.779], [9.056, 9.526, 21.663], [2.059, 0.487, 23.066], [4.177, 4.156, 15.658], [2.245, 1.86, 19.398], [3.417, 9.507, 18.275], [9.419, 5.517, 17.397], [5.963, 6.324, 14.577], [5.321, 8.788, 17.895], [9.0, 1.983, 11.46], [7.738, 5.595, 12.87], [7.532, 3.621, 14.76], [5.524, 1.952, 14.678], [7.334, 9.699, 14.564], [5.41, 3.146, 17.715], [2.573, 5.66, 10.868], [4.291, 5.471, 14.564], [4.04, 0.731, 18.992], [9.482, 1.59, 15.363], [3.009, 4.342, 11.936], [8.335, 0.526, 10.738], [5.048, 6.109, 17.391], [1.822, 3.827, 13.142], [0.576, 3.629, 15.66], [7.177, 4.666, 16.983], [10.236, 1.64, 12.696], [9.404, 7.266, 15.62]]}, "run_times": ["melt and quench of 2 cells with the learned potential PET-MAD, 64 runs (164 atoms): 3,518 to 6,139 s each on 4 vCPUs (AMD EPYC).", "r²SCAN relaxation, 128 runs (164 atoms): 112 to 991 s each on 16 vCPUs (AMD EPYC, Intel Xeon).", "HSE06 single point, 4 runs (164 atoms): 433 to 729 s each on 16 vCPUs (AMD EPYC, Intel Xeon)."]}